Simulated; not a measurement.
{"formula": "MgAuGa", "space_group": "F-43m", "property": "relaxed structure and formation energy", "method": {"name": "r²SCAN", "program": "our DFT code", "known_error": "On alloys and other crystals with few anions or none in our tests, it missed measured formation enthalpies by 0.05 eV per atom and volumes by 1.5% on average. Its competing phases and elements may have used any of our builds. Put on one zero, their energies agreed within 0.13 meV per atom in nine of ten, but about one magnetic run in fifty ended in another state."}, "notes": ["A learned potential took the relaxation's first steps, and DFT finished it. No distortion of lower symmetry was looked for, except any that an order of spins or orbitals brings, so the crystal may be unstable against one.", "The values with spin–orbit coupling rest on a further run, with no atom moved. All the others leave it out. In our tests on six compounds, our DFT code and VASP differed by 0.01 eV per atom on average in the coupling's effect on the formation energy.", "The hull is built from a list of measured and predicted phases of these elements, in the same method. Most of those were relaxed by a learned potential and then loosely by DFT, which in a few left the potential's cell as it was.", "In our tests the cohesive energies of 22 transition metals missed by 0.4 eV per atom on average, and a compound carries its elements' errors in proportion.", "The states at the Fermi level are averaged over about 0.1 eV.", "The formation energy is relative to hcp Mg, fcc Au and α-Ga."], "values": {"formation_energy_eV_per_atom": -0.426, "energy_above_hull_meV_per_atom": 21, "cohesive_energy_eV_per_atom": 3.08, "band_gap_eV": 0.0, "states_at_fermi_level_per_eV_per_atom": 0.37, "unenhanced_sommerfeld_coefficient_mJ_per_K2_per_mol_of_atoms": 0.88, "density_g_per_cm3": 8.13, "volume_Å3_per_atom": 19.82, "magnetic_order": "none", "formation_energy_with_spin_orbit_eV_per_atom": -0.449, "band_gap_with_spin_orbit_eV": 0.0, "states_at_fermi_level_with_spin_orbit_per_eV_per_atom": 0.38, "dimensions_of_bonding": 3, "is_polar": false, "nearest_neighbours_Å": {"Au–Ga": 2.68, "Mg–Au": 2.68}, "neighbours": {"Mg": "4 Au at 2.68 Å and 6 Ga at 3.10 Å", "Au": "4 Ga at 2.68 Å and 4 Mg at 2.68 Å", "Ga": "4 Au at 2.68 Å and 6 Mg at 3.10 Å"}, "lowest_mixture_of_other_formulas": [{"formula": "MgAuGa2", "space_group": "Cmcm", "share_of_atoms": 0.667, "formation_energy_eV_per_atom": -0.314, "structure_is_from": "Alexandria"}, {"formula": "MgAu", "space_group": "Pm-3m", "share_of_atoms": 0.333, "formation_energy_eV_per_atom": -0.61, "structure_is_from": "the Materials Project"}], "energy_above_that_mixture_meV_per_atom": -13}, "measured": ["Measured on MgGaAu (P-62m): volume 17.62 Å³/atom (296 K, diffraction)."], "structure": {"cell": {"a": 6.196}, "sites": [["Mg", "4a", 0, 0, 0], ["Au", "4c", 0.25, 0.25, 0.25], ["Ga", "4b", 0.5, 0.5, 0.5]], "relaxed_in": "r²SCAN", "before_relaxation": {"source": "a calculated one from the Alexandria database", "space_group": "F-43m", "cell": {"a": 6.274}, "sites": [["Mg", "4a", 0, 0, 0], ["Au", "4c", 0.25, 0.25, 0.25], ["Ga", "4b", 0.5, 0.5, 0.5]]}}, "notes_on_the_results": {"notes": ["The crystal lies 21 meV per atom above another structure of this formula, a measured one (COD 2019455) in space group P-62m. That structure has a formation energy of −0.447 eV per atom and 17.7 Å³ per atom, and is listed with 9 atoms in its primitive cell. On its own mesh of k-points, that structure's gap is zero in r²SCAN.", "No lower state came from starting with parallel or opposed spins."]}, "run_times": {"relaxation_and_ground_state": ["The learned potential PET-MAD, first guess at the structure, which DFT may not use (3 atoms): 14 s on 4 vCPUs (AMD EPYC).", "Our DFT code, r²SCAN single point, 7 runs: from 6 s (3 atoms, 6×6×6 k-mesh, spin-polarised) to 18 s (6 atoms, 256 k-points, spin-polarised, light settings) on 4 vCPUs (Intel Xeon), summing to 69 s.", "Our DFT code, r²SCAN relaxation, 2 runs (3 atoms, 4 steps): 6 s (9×9×9 k-mesh) and 22 s (15×15×15 k-mesh) on 4 vCPUs (Intel Xeon).", "Our DFT code, r²SCAN single point with band energies (3 atoms, 9×9×9 k-mesh, bands at 132 k-points): 11 s on 4 vCPUs (Intel Xeon).", "Our DFT code, r²SCAN single point with density of states (3 atoms, 13×13×13 k-mesh): 6 s on 4 vCPUs (AMD EPYC).", "Our DFT code, r²SCAN+SOC single point with density of states (3 atoms, 13×13×13 k-mesh): 16 s on 4 vCPUs (Intel Xeon).", "Together these used 9.6 vCPU-minutes."]}}